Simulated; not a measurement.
{"material": "SrTiO₃/KTaO₃ on DyScO₃(001)", "family": "junctions of perovskite oxides", "design": {"substrate": "DyScO3", "face": "001", "first": "SrTiO3", "second": "KTaO3"}, "junction": "SrTiO₃/KTaO₃ on DyScO₃(001)", "structure": "perovskite", "substrate": "DyScO₃", "face": "(001)", "method": {"program": "dft", "version": "0.2.0 for most permittivities and relaxations of superlattices", "settings": "PAW at 520 eV. Each layer is relaxed in r²SCAN as a strained bulk crystal. Its band edges are those of a dielectric-dependent hybrid, which is PBE0 with its share of exact exchange set once to the inverse of the layer's electronic permittivity in r²SCAN. r²SCAN adds the shifts from a finer k-mesh and from spin–orbit coupling. The potentials at the atoms of an r²SCAN superlattice line up the two layers, whose middles are held while the interfaces relax, and the barriers are the mean of its two interfaces'."}, "check_against_measurements": {"summary": "The barrier for holes was compared with five measured junctions (Schafranek et al., 2011; Treske et al., 2015; Baniecki et al., 2017; Kim et al., 2019; Hoffmann et al., 2026), which are too few for a verdict. Two of the five are photoemission values that their authors think 0.3 and 0.4 eV too small, and two more junctions were left out since laboratories disagree. Its mean error was 0.58 eV in a value, more than the measured values' mean size of 0.34 eV, and 0.43 eV in a change between two junctions, which beats predicting no change (0.73 eV) only through one of the five. Two barriers calculated as 1.1 eV were measured as 0.16 and 0.30 eV, and one calculated as −0.54 eV as 0.15 eV. HSE06, which hadn't been chosen beforehand, did better on the same five, with 0.37 eV in a value and 0.16 eV in a change. The barrier for electrons did worse than predicting no change, with a mean error of 1.2 eV on six junctions, whose values were derived from valence offsets and gaps, or from tunnelling fits that their authors call underestimates (Kim et al., 2017 and 2019; Cho et al., 2021). Alloys and the gaps are unchecked.", "properties": {"barrier for holes": {"bar": "missed, with too few cases, an error in a change of 0.43 eV, against a bar of 0.35 and 0.73 for predicting no change, and an error in a value of 0.58 eV, against a bar of 0.17", "least_change_taken_as_resolved": "0.75 eV"}}, "failed": {"barrier for electrons": "an error in a change of 0.83 eV, against a bar of 0.13 and 0.27 for predicting no change"}}, "warnings": "An alloy is one small ordered cell, the interfaces are undoped, and the atoms don't vibrate. Whether a layer could be grown, or would relax its strain, separate or take another structure, is untested. Each bulk layer keeps a centre of inversion, so a ferroelectric is calculated unpolarised. The superlattice's free planes can polarise. In five junctions with a titanate, barring their moves in the plane changed the r²SCAN line-up by up to 0.05 eV. Relaxed in the DFT code's r²SCAN, eleven alloys' lattice constants lay from 0.1% below to 0.8% above the interpolated ones, so an alloy's strains can be out by that much. Two B cations in equal amounts are in rock-salt order, whose gap may be far from a random alloy's. The layers share an AO plane at one interface and a BO₂ plane at the other, and the barriers are the mean of the two. Those planes leave no charge even where the cations' valences differ, so any electron gas is left out.", "definitions": "The barrier for electrons is the second layer's conduction edge less the first's, and that for holes is the first's valence edge less the second's. Of the four methods, the last is the result, and the only one that the check against measurements speaks of. The substrate only sets the lattice in the plane. Strain is positive under tension, against a lattice that in an alloy is interpolated linearly between calculated ones.", "barriers_from_the_first_layer_into_the_second_eV": {"r²SCAN": {"electrons": 0.092, "holes": 0.281}, "HSE06": {"electrons": -0.039, "holes": 0.294}, "dielectric-dependent hybrid": {"electrons": 0.085, "holes": 0.445}, "that hybrid with spin–orbit coupling": {"electrons": -0.055, "holes": 0.45}}, "calculated_alignment": "between straddling and staggered, as one barrier is under 0.1 eV", "layers": [{"material": "SrTiO₃", "is_an_ordered_model_of_an_alloy": false, "strains_along_the_cell_vectors_in_the_plane_percent": [0.78, 0.78], "principal_strains_in_the_plane_percent": [0.78, 0.78], "strain_along_the_growth_percent": -0.55, "mean_bonds_A": {"Ti–O": 1.963}, "mean_B_O_B_angles_degrees": {"in the plane": 174.6, "across the plane": 172.1}, "electronic_permittivity_r2scan": 5.66, "share_of_exact_exchange": 0.177, "orbitals_of_the_edges_r2scan": {"valence": {"O 2p": 0.995, "Ti 3d": 0.005}, "conduction": {"O 2p": 0.006, "Ti 3d": 0.994}}, "gap_eV": {"r²SCAN": 2.289, "HSE06": 3.365, "dielectric-dependent hybrid": 3.44, "that hybrid with spin–orbit coupling": 3.429}, "structure_before_relaxing_A": {"symbols": ["O", "O", "O", "O", "O", "O", "O", "O", "O", "O", "O", "O", "Ti", "Ti", "Ti", "Ti", "Sr", "Sr", "Sr", "Sr"], "cell": [[5.567, 0.0, 0.0], [0.0, 5.567, 0.0], [0.0, 0.0, 7.77574]], "positions": [[1.252575, 1.530925, -0.194396], [4.036075, 1.252575, 0.194396], [1.530925, 4.314425, -0.194396], [4.314425, 4.036075, 0.194396], [0.278346, 0.0, 1.943935], [2.505154, 2.7835, 1.943935], [1.252575, 1.530925, 4.082266], [4.036075, 1.252575, 3.693473], [1.530925, 4.314425, 4.082266], [4.314425, 4.036075, 3.693473], [-0.278346, 0.0, 5.831805], [3.061846, 2.7835, 5.831805], [0.0, 0.0, 0.0], [2.7835, 2.7835, 0.0], [0.0, 0.0, 3.88787], [2.7835, 2.7835, 3.88787], [2.7835, 0.0, 1.943935], [0.0, 2.7835, 1.943935], [2.7835, 0.0, 5.831805], [0.0, 2.7835, 5.831805]]}, "structure_after_relaxing_A": {"symbols": ["O", "O", "O", "O", "O", "O", "O", "O", "O", "O", "O", "O", "Ti", "Ti", "Ti", "Ti", "Sr", "Sr", "Sr", "Sr"], "cell": [[5.567, 0.0, 0.0], [0.0, 5.567, 0.0], [0.0, 0.0, 7.769294]], "positions": [[1.391183, 1.392323, 7.675962], [4.174683, 1.391177, 0.093332], [1.392317, 4.175823, 7.675962], [4.175817, 4.174677, 0.093332], [0.133482, 6.7e-05, 1.942324], [2.650018, 2.783567, 1.942324], [1.391183, 1.392323, 3.977979], [4.174683, 1.391177, 3.791315], [1.392317, 4.175823, 3.977979], [4.175817, 4.174677, 3.791315], [5.433518, -6.7e-05, 5.826971], [2.916982, 2.783433, 5.826971], [0.0, 0.0, -0.0], [2.7835, 2.7835, -0.0], [0.0, 0.0, 3.884647], [2.7835, 2.7835, 3.884647], [2.783268, -0.0002, 1.942324], [0.000232, 2.7833, 1.942324], [2.783732, 0.0002, 5.826971], [-0.000232, 2.7837, 5.826971]]}}, {"material": "KTaO₃", "is_an_ordered_model_of_an_alloy": false, "strains_along_the_cell_vectors_in_the_plane_percent": [-1.35, -1.35], "principal_strains_in_the_plane_percent": [-1.35, -1.35], "strain_along_the_growth_percent": 0.5, "mean_bonds_A": {"Ta–O": 1.98}, "mean_B_O_B_angles_degrees": {"in the plane": 179.9, "across the plane": 180.0}, "electronic_permittivity_r2scan": 4.88, "share_of_exact_exchange": 0.205, "orbitals_of_the_edges_r2scan": {"valence": {"O 2p": 1.0}, "conduction": {"Ta 5d": 1.0}}, "gap_eV": {"r²SCAN": 2.662, "HSE06": 3.62, "dielectric-dependent hybrid": 3.97, "that hybrid with spin–orbit coupling": 3.824}, "structure_before_relaxing_A": {"symbols": ["O", "O", "O", "O", "O", "O", "O", "O", "O", "O", "O", "O", "Ta", "Ta", "Ta", "Ta", "K", "K", "K", "K"], "cell": [[5.567, 0.0, 0.0], [0.0, 5.567, 0.0], [0.0, 0.0, 8.045188]], "positions": [[1.252575, 1.530925, -0.20114], [4.036075, 1.252575, 0.20114], [1.530925, 4.314425, -0.20114], [4.314425, 4.036075, 0.20114], [0.278336, 0.0, 2.011297], [2.505164, 2.7835, 2.011297], [1.252575, 1.530925, 4.223734], [4.036075, 1.252575, 3.821454], [1.530925, 4.314425, 4.223734], [4.314425, 4.036075, 3.821454], [-0.278336, 0.0, 6.033891], [3.061836, 2.7835, 6.033891], [0.0, 0.0, 0.0], [2.7835, 2.7835, 0.0], [0.0, 0.0, 4.022594], [2.7835, 2.7835, 4.022594], [2.7835, 0.0, 2.011297], [0.0, 2.7835, 2.011297], [2.7835, 0.0, 6.033891], [0.0, 2.7835, 6.033891]]}, "structure_after_relaxing_A": {"symbols": ["O", "O", "O", "O", "O", "O", "O", "O", "O", "O", "O", "O", "Ta", "Ta", "Ta", "Ta", "K", "K", "K", "K"], "cell": [[5.567, 0.0, 0.0], [0.0, 5.567, 0.0], [0.0, 0.0, 8.019799]], "positions": [[1.390608, 1.39288, 8.0192], [4.174108, 1.39062, 0.000599], [1.392892, 4.17638, 8.0192], [4.176392, 4.17412, 0.000599], [0.000691, 0.000161, 2.00495], [2.782809, 2.783661, 2.00495], [1.390608, 1.39288, 4.010499], [4.174108, 1.39062, 4.0093], [1.392892, 4.17638, 4.010499], [4.176392, 4.17412, 4.0093], [5.566309, -0.000161, 6.014849], [2.784191, 2.783339, 6.014849], [0.0, -0.0, 0.0], [2.7835, 2.7835, 0.0], [0.0, -0.0, 4.009899], [2.7835, 2.7835, 4.009899], [2.783471, -7e-06, 2.00495], [2.9e-05, 2.783493, 2.00495], [2.783529, 7e-06, 6.014849], [-2.9e-05, 2.783507, 6.014849]]}}], "superlattice": {"thicknesses_A": {"KTaO₃": 22.1, "SrTiO₃": 25.3}, "atoms_held": [1, 3, 6, 8, 11, 14, 17, 20, 23, 26, 29, 31, 34, 36, 39, 42, 45, 48, 51, 53, 56, 59, 63, 66, 70, 73, 76, 79, 82, 85, 89, 92, 95, 98, 102, 105, 108, 111, 115, 118], "structure_before_relaxing_A": {"symbols": ["O", "O", "O", "O", "O", "O", "O", "O", "O", "O", "O", "O", "O", "O", "O", "O", "O", "O", "O", "O", "O", "O", "O", "O", "O", "O", "O", "O", "O", "O", "O", "O", "O", "Ta", "Ta", "Ta", "Ta", "Ta", "Ta", "Ta", "Ta", "Ta", "Ta", "Ta", "K", "K", "K", "K", "K", "K", "K", "K", "K", "K", "K", "O", "O", "O", "O", "O", "O", "O", "O", "O", "O", "O", "O", "O", "O", "O", "O", "O", "O", "O", "O", "O", "O", "O", "O", "O", "O", "O", "O", "O", "O", "O", "O", "O", "O", "O", "O", "O", "O", "O", "Ti", "Ti", "Ti", "Ti", "Ti", "Ti", "Ti", "Ti", "Ti", "Ti", "Ti", "Ti", "Ti", "Sr", "Sr", "Sr", "Sr", "Sr", "Sr", "Sr", "Sr", "Sr", "Sr", "Sr", "Sr", "Sr"], "cell": [[5.567, 0.0, 0.0], [0.0, 5.567, 0.0], [0.0, 0.0, 47.304653]], "positions": [[1.390608, 1.39288, 47.304054], [1.390608, 1.39288, 8.0192], [1.390608, 1.39288, 16.038999], [4.174108, 1.39062, 8.020398], [4.174108, 1.39062, 16.040197], [1.392892, 4.17638, 47.304054], [1.392892, 4.17638, 8.0192], [1.392892, 4.17638, 16.038999], [4.176392, 4.17412, 8.020398], [4.176392, 4.17412, 16.040197], [0.000691, 0.000161, 2.00495], [0.000691, 0.000161, 10.024749], [0.000691, 0.000161, 18.044548], [2.782809, 2.783661, 2.00495], [2.782809, 2.783661, 10.024749], [2.782809, 2.783661, 18.044548], [1.390608, 1.39288, 4.010499], [1.390608, 1.39288, 12.030298], [1.390608, 1.39288, 20.050097], [4.174108, 1.39062, 4.0093], [4.174108, 1.39062, 12.029099], [4.174108, 1.39062, 20.048898], [1.392892, 4.17638, 4.010499], [1.392892, 4.17638, 12.030298], [1.392892, 4.17638, 20.050097], [4.176392, 4.17412, 4.0093], [4.176392, 4.17412, 12.029099], [4.176392, 4.17412, 20.048898], [5.566309, 5.566839, 6.014849], [5.566309, 5.566839, 14.034648], [2.784191, 2.783339, 6.014849], [2.784191, 2.783339, 14.034648], [2.784191, 2.783339, 22.054447], [0.0, 0.0, 0.0], [0.0, 0.0, 8.019799], [0.0, 0.0, 16.039598], [2.7835, 2.7835, 8.019799], [2.7835, 2.7835, 16.039598], [0.0, 0.0, 4.009899], [0.0, 0.0, 12.029698], [0.0, 0.0, 20.049497], [2.7835, 2.7835, 4.009899], [2.7835, 2.7835, 12.029698], [2.7835, 2.7835, 20.049497], [2.783471, 5.566993, 2.00495], [2.783471, 5.566993, 10.024749], [2.783471, 5.566993, 18.044548], [2.9e-05, 2.783493, 2.00495], [2.9e-05, 2.783493, 10.024749], [2.9e-05, 2.783493, 18.044548], [2.783529, 7e-06, 6.014849], [2.783529, 7e-06, 14.034648], [5.566971, 2.783507, 6.014849], [5.566971, 2.783507, 14.034648], [5.566971, 2.783507, 22.054447], [1.391183, 1.392323, 23.903439], [1.391183, 1.392323, 31.672733], [1.391183, 1.392323, 39.442027], [4.174683, 1.391177, 24.090103], [4.174683, 1.391177, 31.859397], [4.174683, 1.391177, 39.628691], [4.174683, 1.391177, 0.093332], [1.392317, 4.175823, 23.903439], [1.392317, 4.175823, 31.672733], [1.392317, 4.175823, 39.442027], [4.175817, 4.174677, 24.090103], [4.175817, 4.174677, 31.859397], [4.175817, 4.174677, 39.628691], [4.175817, 4.174677, 0.093332], [0.133482, 6.7e-05, 25.939095], [0.133482, 6.7e-05, 33.708389], [0.133482, 6.7e-05, 41.477683], [2.650018, 2.783567, 25.939095], [2.650018, 2.783567, 33.708389], [2.650018, 2.783567, 41.477683], [1.391183, 1.392323, 27.97475], [1.391183, 1.392323, 35.744044], [1.391183, 1.392323, 43.513338], [4.174683, 1.391177, 27.788086], [4.174683, 1.391177, 35.55738], [4.174683, 1.391177, 43.326674], [1.392317, 4.175823, 27.97475], [1.392317, 4.175823, 35.744044], [1.392317, 4.175823, 43.513338], [4.175817, 4.174677, 27.788086], [4.175817, 4.174677, 35.55738], [4.175817, 4.174677, 43.326674], [5.433518, 5.566933, 22.054448], [5.433518, 5.566933, 29.823742], [5.433518, 5.566933, 37.593036], [5.433518, 5.566933, 45.36233], [2.916982, 2.783433, 29.823742], [2.916982, 2.783433, 37.593036], [2.916982, 2.783433, 45.36233], [-0.0, 0.0, 23.996771], [-0.0, 0.0, 31.766065], [-0.0, 0.0, 39.535359], [2.7835, 2.7835, 23.996771], [2.7835, 2.7835, 31.766065], [2.7835, 2.7835, 39.535359], [2.7835, 2.7835, -0.0], [-0.0, 0.0, 27.881418], [-0.0, 0.0, 35.650712], [-0.0, 0.0, 43.420006], [2.7835, 2.7835, 27.881418], [2.7835, 2.7835, 35.650712], [2.7835, 2.7835, 43.420006], [2.783268, 5.5668, 25.939095], [2.783268, 5.5668, 33.708389], [2.783268, 5.5668, 41.477683], [0.000232, 2.7833, 25.939095], [0.000232, 2.7833, 33.708389], [0.000232, 2.7833, 41.477683], [2.783732, 0.0002, 22.054448], [2.783732, 0.0002, 29.823742], [2.783732, 0.0002, 37.593036], [2.783732, 0.0002, 45.36233], [5.566768, 2.7837, 29.823742], [5.566768, 2.7837, 37.593036], [5.566768, 2.7837, 45.36233]]}, "structure_after_relaxing_A": {"symbols": ["O", "O", "O", "O", "O", "O", "O", "O", "O", "O", "O", "O", "O", "O", "O", "O", "O", "O", "O", "O", "O", "O", "O", "O", "O", "O", "O", "O", "O", "O", "O", "O", "O", "Ta", "Ta", "Ta", "Ta", "Ta", "Ta", "Ta", "Ta", "Ta", "Ta", "Ta", "K", "K", "K", "K", "K", "K", "K", "K", "K", "K", "K", "O", "O", "O", "O", "O", "O", "O", "O", "O", "O", "O", "O", "O", "O", "O", "O", "O", "O", "O", "O", "O", "O", "O", "O", "O", "O", "O", "O", "O", "O", "O", "O", "O", "O", "O", "O", "O", "O", "O", "Ti", "Ti", "Ti", "Ti", "Ti", "Ti", "Ti", "Ti", "Ti", "Ti", "Ti", "Ti", "Ti", "Sr", "Sr", "Sr", "Sr", "Sr", "Sr", "Sr", "Sr", "Sr", "Sr", "Sr", "Sr", "Sr"], "cell": [[5.567, 0.0, 0.0], [0.0, 5.567, 0.0], [0.0, 0.0, 47.304653]], "positions": [[1.397521, 1.396953, 47.215463], [1.390608, 1.39288, 8.0192], [1.391561, 1.391682, 16.035352], [4.174108, 1.39062, 8.020398], [4.175865, 1.392398, 16.040996], [1.397903, 4.169749, 47.215392], [1.392892, 4.17638, 8.0192], [1.390954, 4.174511, 16.035313], [4.176392, 4.17412, 8.020398], [4.175245, 4.175023, 16.040991], [0.018085, -0.000274, 2.016465], [0.000691, 0.000161, 10.024749], [0.007874, -0.000131, 18.039449], [2.767986, 2.78324, 2.005603], [2.782809, 2.783661, 10.024749], [2.774363, 2.783426, 18.039432], [1.391772, 1.388435, 4.017149], [1.390608, 1.39288, 12.030298], [1.410059, 1.37335, 20.079941], [4.17897, 1.39119, 4.005104], [4.174108, 1.39062, 12.029099], [4.158702, 1.375046, 20.051762], [1.388863, 4.175412, 4.017175], [1.392892, 4.17638, 12.030298], [1.410524, 4.19391, 20.080087], [4.176047, 4.178479, 4.005144], [4.176392, 4.17412, 12.029099], [4.159189, 4.191261, 20.051784], [5.564052, 5.566933, 6.018696], [5.566309, 5.566839, 14.034648], [2.78662, 2.783431, 6.016855], [2.784191, 2.783339, 14.034648], [2.808952, 2.783314, 22.010759], [-0.000908, -0.000552, 0.057193], [0.0, 0.0, 8.019799], [0.000659, -8.5e-05, 16.037802], [2.7835, 2.7835, 8.019799], [2.78301, 2.783419, 16.037855], [0.001097, -0.000164, 4.037715], [0.0, 0.0, 12.029698], [-0.000499, -9.3e-05, 20.054682], [2.782538, 2.783337, 3.989448], [2.7835, 2.7835, 12.029698], [2.786132, 2.783399, 20.054835], [2.784878, 5.566713, 1.988795], [2.783471, 5.566993, 10.024749], [2.78389, 5.5669, 18.029837], [-0.000146, 2.783209, 1.988804], [2.9e-05, 2.783493, 10.024749], [-0.0001, 2.7834, 18.041245], [2.783946, -7.4e-05, 6.015984], [2.783529, 7e-06, 14.034648], [5.566857, 2.783416, 6.015999], [5.566971, 2.783507, 14.034648], [5.568378, 2.783424, 22.118808], [1.418258, 1.365801, 23.995161], [1.391183, 1.392323, 31.672733], [1.391247, 1.389144, 39.449349], [4.156032, 1.371829, 24.068613], [4.174683, 1.391177, 31.859397], [4.178089, 1.390834, 39.616496], [4.168974, 1.397767, -0.03099], [1.418143, 4.200812, 23.995104], [1.392317, 4.175823, 31.672733], [1.389446, 4.175852, 39.449193], [4.155827, 4.1951, 24.068507], [4.175817, 4.174677, 31.859397], [4.176305, 4.177657, 39.616496], [4.169459, 4.168063, -0.030975], [0.077524, -0.000173, 25.946972], [0.133482, 6.7e-05, 33.708389], [0.105978, -0.000362, 41.473904], [2.703413, 2.783447, 25.946743], [2.650018, 2.783567, 33.708389], [2.679248, 2.78329, 41.470815], [1.392959, 1.391636, 27.959217], [1.391183, 1.392323, 35.744044], [1.390358, 1.390323, 43.472542], [4.177302, 1.392666, 27.817935], [4.174683, 1.391177, 35.55738], [4.177107, 1.388858, 43.353833], [1.39332, 4.175583, 27.959288], [1.392317, 4.175823, 35.744044], [1.391974, 4.177462, 43.472517], [4.177656, 4.173833, 27.818012], [4.175817, 4.174677, 35.55738], [4.179118, 4.175718, 43.353921], [5.531723, 5.566962, 22.010673], [5.446451, 5.566976, 29.827491], [5.433518, 5.566933, 37.593036], [5.502612, 5.566689, 45.353954], [2.904229, 2.783397, 29.827391], [2.916982, 2.783433, 37.593036], [2.848729, 2.783146, 45.357036], [0.014878, 6.6e-05, 24.02456], [0.0, 0.0, 31.766065], [-0.002677, -0.000124, 39.520712], [2.784922, 2.783558, 24.025165], [2.7835, 2.7835, 31.766065], [2.786938, 2.78342, 39.544606], [2.791144, 2.782903, 0.063061], [-0.006309, -1.1e-05, 27.890794], [0.0, 0.0, 35.650712], [0.005422, -0.000672, 43.387764], [2.787245, 2.783491, 27.891157], [2.7835, 2.7835, 35.650712], [2.779841, 2.782834, 43.444412], [2.782575, 5.566911, 25.949008], [2.783268, 5.5668, 33.708389], [2.78378, 5.566672, 41.471583], [0.00086, 2.783447, 25.919429], [0.000232, 2.7833, 33.708389], [0.002469, 2.783143, 41.471301], [2.792242, -6.2e-05, 22.178123], [2.782508, 6.9e-05, 29.825406], [2.783732, 0.0002, 37.593036], [2.787659, -0.000555, 45.337372], [5.56782, 2.783562, 29.821467], [5.566768, 2.7837, 37.593036], [5.563642, 2.782873, 45.337276]]}}, "run_times": ["r²SCAN relaxation of a strained layer in the DFT code, 4 runs (20 atoms): 21 to 63 s each on 16 vCPUs (AMD EPYC, Intel Xeon).", "r²SCAN bands and permittivity of a strained layer in the DFT code, 2 runs (20 atoms): 61 to 91 s each on 16 vCPUs (AMD EPYC, Intel Xeon).", "r²SCAN, HSE06, dielectric-dependent hybrid and spin–orbit levels of a strained layer in the DFT code, 2 runs (20 atoms): 88 to 113 s each on 16 vCPUs (AMD EPYC, Intel Xeon).", "r²SCAN relaxation of the superlattice (120 atoms): 194 s on 16 vCPUs (AMD EPYC)."]}